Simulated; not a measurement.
{"formula": "Zr2Ir2Ge", "space_group": "C2/c", "property": "relaxed structure and formation energy", "method": {"name": "r²SCAN", "program": "dft", "known_error": "On alloys and other crystals with few anions or none in our tests, it missed measured formation enthalpies by 0.05 eV per atom and volumes by 1.5% on average. Its competing phases and elements may have used any of our builds. Put on one zero, their energies agreed within 0.13 meV per atom in nine of ten, but about one magnetic run in fifty ended in another state."}, "notes": ["A learned potential took the relaxation's first steps, and DFT finished it. No distortion of lower symmetry was looked for, except any that an order of spins or orbitals brings, so the crystal may be unstable against one.", "The values with spin–orbit coupling rest on a further run, with no atom moved. All the others leave it out.", "The hull is built from a list of measured and predicted phases of these elements, in the same method. Most of those were relaxed by a learned potential and then loosely by DFT, which in a few left the potential's cell as it was.", "In our tests the cohesive energies of 22 transition metals missed by 0.4 eV per atom on average, and a compound carries its elements' errors in proportion.", "The states at the Fermi level are averaged over about 0.1 eV.", "The formation energy is relative to ω-Zr (lower in r²SCAN than its usual form), fcc Ir and diamond Ge.", "Our list of phases has no other structure of this formula, so none was compared."], "values": {"formation_energy_eV_per_atom": -0.89, "energy_above_hull_meV_per_atom": 80, "cohesive_energy_eV_per_atom": 6.79, "band_gap_eV": 0.0, "states_at_fermi_level_per_eV_per_atom": 0.44, "unenhanced_sommerfeld_coefficient_mJ_per_K2_per_mol_of_atoms": 1.03, "density_g_per_cm3": 12.07, "volume_Å3_per_atom": 17.6, "magnetic_order": "none", "formation_energy_with_spin_orbit_eV_per_atom": -0.884, "band_gap_with_spin_orbit_eV": 0.0, "states_at_fermi_level_with_spin_orbit_per_eV_per_atom": 0.46, "dimensions_of_bonding": 3, "is_polar": false, "nearest_neighbours_Å": {"Ir–Ge": 2.53, "Zr–Ir": 2.73}, "neighbours": {"Zr": "6 Ir at 2.73 to 3.05 Å, 3 Ge (1 at 2.87, 1 at 2.90 and 1 at 3.17 Å) and 7 Zr at 3.35 to 3.71 Å", "Ir": "2 Ge at 2.53 and 2.58 Å, 6 Zr at 2.73 to 3.05 Å and 2 Ir at 2.73 and 2.82 Å", "Ge": "4 Ir (2 at 2.53 and 2 at 2.58 Å) and 6 Zr (2 at 2.87, 2 at 2.90 and 2 at 3.17 Å)"}, "lowest_mixture_of_other_formulas": [{"formula": "ZrIrGe", "space_group": "Pnma", "share_of_atoms": 0.6, "formation_energy_eV_per_atom": -0.968, "structure_is_from": "the Materials Project"}, {"formula": "ZrIr", "space_group": "Cmcm", "share_of_atoms": 0.4, "formation_energy_eV_per_atom": -0.972, "structure_is_from": "the Materials Project"}], "energy_above_that_mixture_meV_per_atom": 80}, "structure": {"cell": {"a": 9.509, "b": 5.604, "c": 6.917, "beta": 107.27}, "sites": [["Zr", "8f", 0.1586, 0.1186, 0.1552], ["Ir", "8f", 0.1269, 0.3855, 0.48], ["Ge", "4e", 0, 0.7208, 0.25]], "relaxed_in": "r²SCAN", "before_relaxation": {"source": "a calculated one from the Alexandria database", "space_group": "C2/c", "cell": {"a": 9.553, "b": 5.638, "c": 6.965, "beta": 107.3}, "sites": [["Zr", "8f", 0.1583, 0.1181, 0.1544], ["Ir", "8f", 0.1262, 0.3841, 0.4787], ["Ge", "4e", 0, 0.7232, 0.25]]}}, "notes_on_the_results": {"notes": ["No lower state came from starting with parallel or opposed spins."]}, "run_times": {"relaxation_and_ground_state": ["The learned potential PET-MAD, first guess at the structure, which DFT may not use (10 atoms): 14 s on 4 vCPUs (Intel Xeon).", "r²SCAN single point, 2 runs (10 atoms): 18 s (48 k-points, spin-polarised) and 23 s (192 k-points, light settings) on 4 vCPUs (Intel Xeon).", "r²SCAN single point, 9 runs: from 6 s (10 atoms, 192 k-points, spin-polarised, light settings) to 20 s (20 atoms, 96 k-points, spin-polarised, light settings) on 16 vCPUs, summing to 99 s.", "r²SCAN relaxation (10 atoms, 240 k-points, 7 steps): 12 s on 16 vCPUs (AMD EPYC).", "r²SCAN single point with band energies (10 atoms, 245 k-points, bands at 320 k-points): 9 s on 16 vCPUs (AMD EPYC).", "r²SCAN single point with density of states (10 atoms, 108 k-points, 864-point k-mesh for the density of states): 14 s on 16 vCPUs (Intel Xeon).", "r²SCAN+SOC single point with density of states (10 atoms, 108 k-points, 864-point k-mesh for the density of states): 49 s on 16 vCPUs (Intel Xeon).", "Together these used 52 vCPU-minutes."]}}